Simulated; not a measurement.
{"formula": "Y2CoRu3Si4", "space_group": "P-4m2", "property": "optical response and colour of a metal", "method": {"name": "r²SCAN", "program": "dft", "known_error": "In our tests on 21 metals, its reflectance near 633 nm missed the measured one by 4 percentage points in the median, but by 19 to 28 in copper, TiN and AuAl₂, and in an earlier test by 38 in VN."}, "notes": ["The spectrum is that of independent particles, without local fields or spin–orbit coupling. The free electrons' damping isn't calculated, but taken as 0.1 eV. The transitions between bands are smeared by 0.1 eV, and their lifetimes, which would smooth peaks and dips, are left out.", "A reflectance is a flat surface's at normal incidence, and the colour is that of its mirror reflection in daylight. They and ε are means over polarisations. The film is free-standing and has that mean ε, and the sunlight is AM1.5G. The sphere is far smaller than the wavelength, and a value for a range is a mean over photon energy.", "The lowest plasmon is taken as the first energy at which ε₁ rises through zero with an ε₂ under 2, or under 5 if that zero is sharp. The strongest peak of energy loss can lie far higher. Over 8 eV ε₁ often grazes zero, so the plasmon can be many eV wide, and another zero could have counted. Its energy hasn't been tested against measurement.", "The remaining notes are on the crystal's structure and ground state.", "r²SCAN puts the magnetic metals Cr, Fe and Co too low in energy beside many of their compounds, so one that has been made can seem unstable, most of all where that element is among its competing phases."], "structure": {"cell": {"a": 4.081, "c": 9.644}, "sites": [["Y", "2g", 0, 0.5, 0.2485], ["Co", "1a", 0, 0, 0], ["Ru", "1b", 0.5, 0.5, 0], ["Ru", "1c", 0.5, 0.5, 0.5], ["Ru", "1d", 0, 0, 0.5], ["Si", "2g", 0, 0.5, 0.6208], ["Si", "2g", 0, 0.5, 0.8822]], "relaxed_in": "r²SCAN", "starting_structure": "a calculated one, made by putting other elements into a structure from the Materials Project or the Crystallography Open Database and relaxing it with the learned potential PET-OMat"}, "values": {"unscreened_plasma_energy_of_free_electrons_eV": 4.3, "least_unscreened_plasma_energy_over_polarisations_eV": 3.93, "polarisation_of_plasmon_and_onset": "along c", "lowest_plasmon_eV": 18.39, "interband_onset_eV": null, "reflectance_percent": {"450 nm": 42, "550 nm": 46, "633 nm": 47, "650 nm": 47}, "permittivity_at_633_nm": {"ε1": 3.2, "ε2": 15}, "interband_ε2": {"0.5 eV": 44, "0.75 eV": 29, "1 eV": 23, "1.25 eV": 16, "1.5 eV": 13, "2 eV": 15, "3 eV": 9.2, "5 eV": 7.4}, "colour_CIELAB": {"L*": 74, "a*": -3, "b*": 4, "C*": 5}, "sunlight_absorbed_by_an_opaque_piece_percent": 47, "daylight_through_a_10_nm_film_percent": 29, "width_of_hyperbolic_range_eV": 0.0, "absorption_of_a_small_sphere_in_water_um2_per_um3": {"400 to 700 nm": 19, "700 to 1350 nm": 7.6}, "mean_interband_ε2_from_800_to_2500_nm": 23}, "ground_state": {"method": "r²SCAN", "program": "dft", "energy_above_hull_meV_per_atom": 14, "magnetic_order": "none"}, "notes_on_the_results": {"notes": ["The free electrons' plasma energy is 4.30 eV (3.9 across c and 4.9 along c). The plasmon is given for light polarised along c, where the crystal conducts best. That polarisation's ε₁ first rises through zero at 2.06 eV, but with an ε₂ of 8.2 that is too damped to count as a plasmon. The lowest zero that is sharp, or has little loss, is the plasmon at 18.39 eV.", "For light polarised along c, the ε₂ of the transitions between bands is already over 1 at 0.3 eV, the lowest energy that is looked at, so no onset is given. A clear window, in which it stays under 1 just above the plasmon, is looked for only where the plasmon lies under 5 eV.", "At 633 nm, by axis, ε is 5.6 + 19i across c and −1.7 + 8.5i along c. Depending on the polarisation, it reflects 48% across c and 44% along c, a contrast of 4 points.", "The absorption of a small sphere of it in water has no strong, clear peak between 0.5 and 5 eV, but rises to 43 μm² per μm³ by 5 eV. The sphere's plasmon needs ε₁ near −3.5 and a small ε₂.", "From 1.27 eV to 2.06 eV, ε₁ is negative for one polarisation and positive for another, and that is the widest of several such stretches. But to count as hyperbolic it has to be larger in size than ε₂ in both, and no such range is 0.05 eV wide. Within that stretch it comes nearest at 1.72 eV, where ε is 6.6 + 16i across c and −3.7 + 8.9i along c."]}, "run_times": {"this_property": ["r²SCAN single point with independent-particle optics (10 atoms, 384 k-points, 192-point k-mesh for the optics, 133 bands, k·p interpolation between the k-points): 92 s on 4 vCPUs (AMD EPYC)."]}}